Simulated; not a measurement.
{"formula": "Mg5RhAg", "space_group": "P4/mmm", "property": "plasma frequency and Fermi velocity", "method": {"name": "r²SCAN", "program": "The DFT code and BoltzTraP2 26.3.1", "known_error": "In our tests on 28 metals, its plasma frequencies missed the measured ones by 13% in the median and were mostly too high, most of all in the magnets Fe and FeSn, at 1.7 and 2.6 times the measured."}, "notes": ["BoltzTraP2 interpolated the bands from 904 irreducible k-points. The sums over the Fermi surface are at 300 K, without spin–orbit coupling. The plasma frequency is Drude's, unscreened. All electrons are taken to have one mean free path λ, which isn't calculated. Correlations that make electrons heavier are left out."], "structure": {"cell": {"a": 4.593, "c": 6.512}, "sites": [["Mg", "1a", 0, 0, 0], ["Mg", "4i", 0, 0.5, 0.2841], ["Rh", "1b", 0, 0, 0.5], ["Ag", "1c", 0.5, 0.5, 0]], "relaxed_in": "r²SCAN", "starting_structure": "a calculated one from the Alexandria database"}, "values": {"plasma_frequency_eV": 6.05, "rms_fermi_velocity_1e5_m_per_s": 8.91, "resistivity_times_mean_free_path_1e-16_ohm_m2": 12.7, "lowest_plasma_frequency_eV": 5.55, "highest_plasma_frequency_eV": 6.28, "resistivity_times_mean_free_path_along_best_axis_1e-16_ohm_m2": 11.8, "resistivity_times_mean_free_path_along_worst_axis_1e-16_ohm_m2": 14.7}, "ground_state": {"method": "r²SCAN", "program": "dft", "energy_above_hull_meV_per_atom": 64, "magnetic_order": "none"}, "notes_on_the_results": {"notes": ["The plasma frequency is 6.28 eV in the ab plane and 5.55 along c, with a root mean square of 6.05. On their own k-mesh, these sums have 0.35 states per eV and atom at the Fermi level.", "The resistivity times λ is 11.8 × 10⁻¹⁶ Ω m² in the ab plane and 14.7 along c, with a harmonic mean of 12.7."]}, "run_times": {"this_property": ["r²SCAN single point with band energies, 2 runs (7 atoms, 360 k-points): 12 s (bands at 60 k-points) and 13 s (bands at 144 k-points) on 4 vCPUs (AMD EPYC).", "r²SCAN single point with band energies, 5 runs (7 atoms, 360 k-points): from 8 s (bands at 320 k-points) to 11 s (bands at 904 k-points) on 16 vCPUs (AMD EPYC), summing to 45 s.", "BoltzTraP2, band interpolation and Boltzmann transport, 4 runs (7 atoms, 6 bands): from 9 s (356 irreducible k-points) to 19 s (904 irreducible k-points) on 4 vCPUs (AMD EPYC), summing to 51 s.", "Together these used 17 vCPU-minutes."]}}